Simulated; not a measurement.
{"formula": "NH4B3H8", "space_group": "Cmcm", "property": "relaxed structure and formation energy", "method": {"name": "r²SCAN+rVV10", "program": "dft", "known_error": "On molecular and organic crystals with hydrogen in our tests, none with a Hubbard U, it put 14 formation energies 0.1 eV per atom below their measured enthalpies, and made volumes 5% too small, on average. Its competing phases and elements may have used any of our builds. Put on one zero, their energies agreed within 0.13 meV per atom in nine of ten, but about one magnetic run in fifty ended in another state."}, "notes": ["The hull is built from a list of measured and predicted phases of these elements, in the same method. Most of those were relaxed by a learned potential and then loosely by DFT, which in a few left the potential's cell as it was.", "The formation energy leaves out zero-point energy, which matters with so much hydrogen, and in our tests those of compounds rich in N–H bonds lay 0.06 to 0.19 eV per atom below their measured enthalpies.", "The cohesive energy is relative to free atoms, and not to free molecules.", "A label such as H1 counts that element's sites, in the structure's order.", "Our list of phases has no other structure of this formula, so none was compared.", "In a crystal of molecules, the gap in r²SCAN+rVV10 was typically 35 to 45% narrower than by G₀W₀ in our tests."], "values": {"formation_energy_eV_per_atom": -0.166, "energy_above_hull_meV_per_atom": 58, "cohesive_energy_eV_per_atom": 3.4, "band_gap_eV": 5.88, "gap_is_direct": false, "least_direct_gap_eV": 5.99, "density_g_per_cm3": 0.84, "volume_Å3_per_atom": 7.2, "magnetic_order": "none", "dimensions_of_bonding": 0, "is_polar": false, "nearest_neighbours_Å": {"N–H": 1.02, "H–B": 1.2}, "neighbours": {"N": "4 H (2 at 1.02 and 2 at 1.03 Å)", "H1 and H3": "1 N at 1.02 to 1.03 Å", "H2": "2 B at 1.26 and 1.47 Å (81° apart)", "H4 and H5": "1 B at 1.20 to 1.21 Å", "B1": "4 H (2 at 1.20 and 2 at 1.47 Å) and 2 B at 1.77 Å (B–B–B 61°)", "B2": "3 H (2 at 1.21 and 1 at 1.26 Å) and 2 B at 1.77 and 1.80 Å (B–B–B 60°)"}, "lowest_mixture_of_other_formulas": [{"formula": "H2", "space_group": "I4/mmm", "share_of_atoms": 0.5, "formation_energy_eV_per_atom": -0.004, "structure_is_from": "the Materials Project"}, {"formula": "(NH4)2B12H12", "space_group": "Fm-3", "share_of_atoms": 0.425, "formation_energy_eV_per_atom": -0.274, "structure_is_from": "the Materials Project"}, {"formula": "BN", "space_group": "P6_3/mmc", "share_of_atoms": 0.075, "formation_energy_eV_per_atom": -1.409, "structure_is_from": "the Materials Project"}], "energy_above_that_mixture_meV_per_atom": 58}, "measured": ["Measured at 150 K: a = 7.153 Å, b = 8.265 Å and c = 8.389 Å (Huang et al., Inorganic Chemistry, 2011; COD 4324907). The relaxed volume is 7.1% smaller. In the measured cell, the relaxed fractional coordinates put every atom but H within 0.18 Å of its measured place, and every H within 0.33 Å. A measured place of H is often rough, above all where it was found with X-rays, which hardly see H and put it too near the atom that it is bonded to.", "Measured: volume 7.75 Å³/atom (150 K, diffraction)."], "structure": {"cell": {"a": 6.782, "b": 8.241, "c": 8.245}, "sites": [["N", "4c", 0, 0.199, 0.25], ["H", "8f", 0, 0.1282, 0.1479], ["H", "8f", 0, 0.3394, 0.578], ["H", "8g", 0.1234, 0.2709, 0.25], ["H", "8g", 0.1494, 0.5361, 0.25], ["H", "16h", 0.1501, 0.1396, 0.5902], ["B", "4c", 0, 0.6142, 0.25], ["B", "8f", 0, 0.2, 0.6411]], "relaxed_in": "r²SCAN+rVV10", "before_relaxation": {"source": "a measured one from the Crystallography Open Database", "space_group": "Cmcm", "cell": {"a": 7.153, "b": 8.265, "c": 8.389}, "sites": [["N", "4c", 0, 0.1779, 0.25], ["H", "8f", 0, 0.117, 0.178], ["H", "8f", 0, 0.343, 0.585], ["H", "8g", 0.094, 0.241, 0.25], ["H", "8g", 0.128, 0.527, 0.25], ["H", "16h", 0.1303, 0.1627, 0.6004], ["B", "4c", 0, 0.5963, 0.25], ["B", "8f", 0, 0.2184, 0.6419]]}}, "notes_on_the_results": {"notes": ["DFT reaches this structure both by itself and after a learned potential has taken the relaxation's first steps. No distortion of lower symmetry was looked for, except any that an order of spins or orbitals brings, so the crystal may be unstable against one.", "Its volume ends 7% smaller than in the measured structure from which it began. The calculation leaves out thermal and zero-point expansion.", "The strongest bonds, judged by their lengths, form separate B₃H₈ and NH₄ groups, and the shortest contact between those is H–H at 2.15 Å. Between atoms other than H it is N–B at 3.22 Å.", "The formation energy is relative to N₂ molecules, H₂ molecules and α-rhombohedral B.", "The relaxed crystal is itself among the listed phases, one from the Materials Project, and the Materials Project or the COD lists a sample in its space group.", "No moments survive from a start with parallel spins.", "The band gap is indirect, from the zone-boundary point k = (0, 1, 0) to a point near k = (0, 1, 0.44). The least direct gap lies at the zone-boundary point k = (0, 1, 0). Here k is in the reciprocal axes of the conventional cell."]}, "run_times": {"relaxation_and_ground_state": ["The learned potential PET-MAD, first guess at the structure, which DFT may not use (32 atoms): 16 s on 4 vCPUs (AMD EPYC).", "r²SCAN+rVV10 single point, 2 runs (32 atoms, 48 k-points, spin-polarised): 5 to 8 s each on 16 vCPUs.", "r²SCAN+rVV10 relaxation, 3 runs (32 atoms): from 9 s (48 k-points, 11 steps) to 12 s (32 k-points, 10 steps) on 16 vCPUs, summing to 30 s.", "r²SCAN+rVV10 single point with band energies, 4 runs (32 atoms, 48 k-points): from 4 s (bands at 25 k-points) to 7 s (bands at 70 k-points) on 16 vCPUs, summing to 21 s.", "Together these used 18 vCPU-minutes."]}}